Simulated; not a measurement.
{"formula": "La2RuGe", "space_group": "P2_1/m", "property": "relaxed structure and formation energy", "method": {"name": "r²SCAN", "program": "dft", "known_error": "On alloys and other crystals with few anions or none in our tests, it missed measured formation enthalpies by 0.05 eV per atom and volumes by 1.5% on average. Its competing phases and elements may have used any of our builds. Put on one zero, their energies agreed within 0.13 meV per atom in nine of ten, but about one magnetic run in fifty ended in another state."}, "notes": ["A learned potential took the relaxation's first steps, and DFT finished it. No distortion of lower symmetry was looked for, except any that an order of spins or orbitals brings, so the crystal may be unstable against one.", "The hull is built from a list of measured and predicted phases of these elements, in the same method. Most of those were relaxed by a learned potential and then loosely by DFT, which in a few left the potential's cell as it was.", "In our tests the cohesive energies of 22 transition metals missed by 0.4 eV per atom on average, and a compound carries its elements' errors in proportion.", "The states at the Fermi level are averaged over about 0.1 eV.", "A label such as La1 counts that element's sites, in the structure's order.", "The formation energy is relative to double hcp La, hcp Ru and diamond Ge.", "Our list of phases has no other structure of this formula, so none was compared."], "values": {"formation_energy_eV_per_atom": -0.579, "energy_above_hull_meV_per_atom": 97, "cohesive_energy_eV_per_atom": 5.09, "band_gap_eV": 0.0, "states_at_fermi_level_per_eV_per_atom": 0.75, "unenhanced_sommerfeld_coefficient_mJ_per_K2_per_mol_of_atoms": 1.76, "density_g_per_cm3": 7.32, "volume_Å3_per_atom": 25.59, "magnetic_order": "none", "dimensions_of_bonding": 3, "is_polar": false, "nearest_neighbours_Å": {"Ru–Ge": 2.6, "La–Ru": 2.87}, "neighbours": {"La1": "3 Ru (2 at 2.87 and 1 at 3.56 Å), 4 Ge (1 at 3.13, 2 at 3.22 and 1 at 3.47 Å) and 6 La (2 at 3.85, 2 at 3.89 and 2 at 3.96 Å)", "La2": "4 Ru (2 at 2.98, 1 at 3.27 and 1 at 3.56 Å), 3 Ge (1 at 3.17 and 2 at 3.23 Å) and 8 La at 3.73 to 3.96 Å", "Ru": "2 Ge at 2.60 Å (97° apart) and 7 La at 2.87 to 3.56 Å", "Ge": "2 Ru at 2.60 Å (97° apart) and 7 La at 3.13 to 3.47 Å"}, "shortest_distances_of_other_pairs_Å": {"Ru–Ru": 3.89, "Ge–Ge": 3.89}, "lowest_mixture_of_other_formulas": [{"formula": "La3Ru2Ge2", "space_group": "Pbcm", "share_of_atoms": 0.656, "formation_energy_eV_per_atom": -0.709, "structure_is_by_analogy": true}, {"formula": "La5RuGe2", "space_group": "Pnma", "share_of_atoms": 0.25, "formation_energy_eV_per_atom": -0.726, "structure_is_by_analogy": true}, {"formula": "La2Ru", "space_group": "Pnma", "share_of_atoms": 0.094, "formation_energy_eV_per_atom": -0.319, "structure_is_from": "OQMD"}], "energy_above_that_mixture_meV_per_atom": 97}, "structure": {"cell": {"a": 6.245, "b": 3.885, "c": 8.983, "beta": 110.06}, "sites": [["La", "2e", 0.1937, 0.25, 0.411], ["La", "2e", 0.72, 0.25, 0.9488], ["Ru", "2e", 0.1134, 0.25, 0.7844], ["Ge", "2e", 0.6604, 0.25, 0.2851]], "relaxed_in": "r²SCAN", "before_relaxation": {"source": "a calculated one from the Alexandria database", "space_group": "P2_1/m", "cell": {"a": 6.202, "b": 3.93, "c": 8.923, "beta": 109.5}, "sites": [["La", "2e", 0.1953, 0.25, 0.4128], ["La", "2e", 0.7194, 0.25, 0.9474], ["Ru", "2e", 0.112, 0.25, 0.7846], ["Ge", "2e", 0.6571, 0.25, 0.2839]]}}, "notes_on_the_results": {"notes": ["No lower state came from starting with parallel or opposed spins."]}, "run_times": {"relaxation_and_ground_state": ["The learned potential PET-MAD, first guess at the structure, which DFT may not use (8 atoms): 14 s on 4 vCPUs (AMD EPYC).", "r²SCAN single point, 9 runs (8 atoms): from 15 s (168 k-points, light settings) to 43 s (168 k-points, spin-polarised, light settings) on 4 vCPUs (AMD EPYC), summing to 4.4 min.", "r²SCAN single point, 3 runs: from 14 s (8 atoms, 432 k-points) to 20 s (16 atoms, 84 k-points, spin-polarised, light settings) on 16 vCPUs (AMD EPYC), summing to 51 s.", "r²SCAN relaxation (8 atoms, 200 k-points, 6 steps): 17 s on 16 vCPUs (AMD EPYC).", "r²SCAN single point with band energies (8 atoms, 240 k-points, bands at 317 k-points): 15 s on 16 vCPUs (AMD EPYC).", "Together these used 41 vCPU-minutes."]}}